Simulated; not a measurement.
{"formula": "La2GaSn", "space_group": "P2_1/m", "property": "a calculation that gave no result", "of": {"calculation": "magnetocrystalline anisotropy", "settings": {"functional": "r2SCAN", "self-consistent": false}}, "method": {"name": "magnetocrystalline anisotropy, for the crystal as relaxed in r²SCAN", "program": "dft"}, "notes": ["The remaining notes are on the crystal's structure and ground state.", "r²SCAN can give a metal moments that are too large, or that the real one lacks, and can choose the wrong order."], "caution": "The crystal's structure or ground state is in some doubt; see the notes after the results.", "structure": {"cell": {"a": 6.367, "b": 4.354, "c": 9.201, "beta": 108.06}, "sites": [["La", "2e", 0.202, 0.25, 0.4245], ["La", "2e", 0.7212, 0.25, 0.9349], ["Ga", "2e", 0.1373, 0.25, 0.7872], ["Sn", "2e", 0.6373, 0.25, 0.2857]], "relaxed_in": "r²SCAN", "starting_structure": "a calculated one from the Alexandria database"}, "ground_state": {"method": "r²SCAN", "program": "dft", "energy_above_hull_meV_per_atom": 24, "magnetic_order": "ferromagnetic", "kind_of_order_is_decided_in_this_method": false}, "notes_on_the_results": {"notes": ["The anisotropy is not settled, since the spins' response to spin–orbit coupling could not be solved.", "The remaining notes are on the crystal's structure and ground state.", "The magnetic order is undecided, since the lowest states are too close to rank with confidence."]}, "run_times": {"this_calculation": ["r²SCAN single point with force-theorem magnetic anisotropy, stopped by an error (8 atoms, 180 k-points, spin-polarised): 43 s on 16 vCPUs (AMD EPYC)."]}}